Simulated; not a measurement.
{"formula": "MgZrFe4", "space_group": "F-43m", "property": "plasma frequency and Fermi velocity", "method": {"name": "r²SCAN", "program": "The DFT code and BoltzTraP2 26.3.1", "known_error": "In our tests on 28 metals, its plasma frequencies missed the measured ones by 13% in the median and were mostly too high, most of all in the magnets Fe and FeSn, at 1.7 and 2.6 times the measured."}, "notes": ["BoltzTraP2 interpolated the bands from 220 irreducible k-points. The sums over the Fermi surface are at 300 K, without spin–orbit coupling. The plasma frequency is Drude's, unscreened. All electrons are taken to have one mean free path λ, which isn't calculated. Correlations that make electrons heavier are left out.", "These are the figures of the magnetic order that is given, and can change much with that order.", "The remaining notes are on the crystal's structure and ground state.", "r²SCAN puts the magnetic metals Cr, Fe and Co too low in energy beside many of their compounds, so one that has been made can seem unstable, most of all where that element is among its competing phases.", "r²SCAN can give a metal moments that are too large, or that the real one lacks, and can choose the wrong order."], "structure": {"cell": {"a": 7.026}, "sites": [["Mg", "4a", 0, 0, 0], ["Zr", "4c", 0.25, 0.25, 0.25], ["Fe", "16e", 0.6241, 0.6241, 0.6241]], "relaxed_in": "r²SCAN", "starting_structure": "a calculated one from the Open Quantum Materials Database"}, "values": {"plasma_frequency_eV": 3.56, "rms_fermi_velocity_1e5_m_per_s": 2.57, "resistivity_times_mean_free_path_1e-16_ohm_m2": 12.8, "spin_polarisation_of_current_percent": 33}, "ground_state": {"method": "r²SCAN", "program": "dft", "energy_above_hull_meV_per_atom": 71, "magnetic_order": "ferrimagnetic"}, "notes_on_the_results": {"notes": ["The mean plasma frequency is 2.90 eV for the majority spin and 2.06 eV for the minority spin, which add in squares. In these sums the two spins have 0.17 and 0.89 states per eV and atom, with root-mean-square velocities of 5.20 and 1.63 × 10⁵ m/s. With one relaxation time, the current's spin polarisation is 33%, in favour of the majority spin."]}, "run_times": {"this_property": ["r²SCAN single point with band energies, 2 runs (6 atoms, 1,024 k-points, spin-polarised): 19 s (bands at 45 k-points) and 22 s (bands at 84 k-points) on 4 vCPUs (Intel Xeon).", "r²SCAN single point with band energies, 3 runs (6 atoms, 1,024 k-points, spin-polarised): from 13 s (bands at 220 k-points) to 22 s (bands at 320 k-points) on 16 vCPUs (AMD EPYC), summing to 55 s.", "BoltzTraP2, band interpolation and Boltzmann transport, 3 runs (6 atoms, 15 bands): from 13 s (220 irreducible k-points) to 15 s (84 irreducible k-points) on 4 vCPUs (AMD EPYC), summing to 42 s.", "Together these used 20 vCPU-minutes."]}}